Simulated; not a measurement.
{"formula": "Mg6PtZn", "space_group": "I4/mmm", "property": "electric field gradients and quadrupole couplings", "method": {"name": "r²SCAN", "program": "dft", "known_error": "In our tests on 74 crystals, 83 quadrupole couplings of various elements lay typically 10% from the measured ones, and within 25% four times in five, though small ones can be far off."}, "notes": ["Spin–orbit coupling is left out, which can move the gradients at and beside Pt. In our tests it moved some heavy elements' by next to nothing, and Bi's in Bi₂Se₃ by over half."], "caution": "Some of these results are doubtful; see the notes after them.", "values": {"sites": null}, "structure": {"cell": {"a": 4.611, "c": 14.358}, "sites": [["Mg", "4e", 0, 0, 0.2468], ["Mg", "8g", 0, 0.5, 0.1052], ["Pt", "2a", 0, 0, 0], ["Zn", "2b", 0, 0, 0.5]], "relaxed_in": "r²SCAN", "starting_structure": "a calculated one from the Alexandria database"}, "ground_state": {"method": "r²SCAN", "program": "dft", "energy_above_hull_meV_per_atom": 65, "magnetic_order": "none"}, "notes_on_the_results": {"notes": ["The gradients are for atoms at rest. Vzz is the tensor's principal value of largest size, in 10²¹ V/m², and η its asymmetry. A site's number counts its element's sites in the structure's order. None is given as a value, since a gradient at Pt didn't settle.", "The gradient at Pt didn't settle, since its Vzz of about −0.10 changes by 0.19 on a coarser mesh of k-points.", "Vzz at other sites: Mg1 +0.29, Mg2 −0.98, Zn +0.46. Vzz at Zn is unsure, since it changes much with the k-points.", "At another element's site that isn't called unsure, a coarser mesh of k-points may change the gradient by up to a quarter, or by 0.04 × 10²¹ V/m² where it is small."]}, "run_times": {"this_property": ["r²SCAN single point with electric field gradients (8 atoms, 2,700 k-points, 800 eV cutoff): 27 s on 16 vCPUs (AMD EPYC).", "r²SCAN single point with electric field gradients (8 atoms, 1,200 k-points, 800 eV cutoff): 41 s on 4 vCPUs (AMD EPYC).", "Together these used 9.9 vCPU-minutes."]}}